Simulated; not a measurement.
{"formula": "K2Y4Sn2S11", "space_group": "P4/ncc", "property": "refractive index and optical absorption", "method": {"name": "r²SCAN+rVV10 by independent particles, moved to HSE06's gap, without excitons, local fields, phonons or spin–orbit coupling", "program": "dft", "known_error": "In our tests on 54 crystals with direct gaps over 1.2 eV, it missed the refractive index measured below the gap by 3% on average, while Abbe numbers were about a quarter too high, and absorption near the edge was often only half the measured."}, "notes": ["The onsets share the error of HSE06's gap. In our tests on 150 semiconductors to which it gave 1 to 4 eV, HSE06 missed the measured gap by 0.3 eV on average, and was up to about 1 eV too narrow in ionic ones.", "The remaining notes are on the crystal's structure and ground state.", "The gap in r²SCAN+rVV10 is typically 20 to 30% too narrow, by our tests."], "values": {"refractive_index_at_long_wavelengths": 2.25, "electronic_permittivity": 5.05, "refractive_index_at_589_nm": 2.38, "refractive_index_at_589_nm_by_polarisation": {"across c": 2.37, "along c": 2.4}, "birefringence_at_long_wavelengths": 0.03, "birefringence_at_589_nm": 0.026, "abbe_number": null, "onset_of_direct_absorption_at_1_per_μm_eV": 3.21, "onset_above_band_gap_eV": 0.84, "onset_of_direct_absorption_at_10_per_μm_eV": 3.53, "direct_absorption_at_589_nm_per_μm": 0, "efficiency_of_an_ideal_solar_cell_0.5_μm_thick_by_direct_absorption_percent": 3.6}, "structure": {"origin_choice": 2, "cell": {"a": 8.599, "c": 28.007}, "sites": [["K", "4c", 0.25, 0.25, 0.1261], ["K", "4c", 0.25, 0.25, 0.3038], ["Y", "16g", 0.0514, 0.644, 0.0549], ["Sn", "8e", 0.75, 0.25, 0.1907], ["S", "4c", 0.25, 0.25, 0.4413], ["S", "8f", 0.1015, 0.8985, 0.25], ["S", "16g", 0.0573, 0.6461, 0.9547], ["S", "16g", 0.0727, 0.5878, 0.1487]], "relaxed_in": "r²SCAN+rVV10", "starting_structure": "a calculated one from the Materials Project"}, "ground_state": {"method": "r²SCAN+rVV10", "program": "dft", "energy_above_hull_meV_per_atom": 21, "magnetic_order": "none"}, "notes_on_the_results": {"notes": ["Every transition is moved up by 0.56 eV, which makes the least direct gap 2.37 eV, as in HSE06. That is also its band gap.", "The transition across r²SCAN+rVV10's least direct gap, at Γ, is forbidden or nearly so: its Kane energy 2|p|²/m is under 0.01 eV. The first transition at that point whose mean Kane energy is 1 eV or more lies 0.85 eV higher.", "Direct absorption that is under 1 per μm, but can still matter in a thick piece, begins at the least direct gap of 2.37 eV.", "The polarisations' onsets lie close together: their spread, from where one reaches 1 per μm to where all do, is 0.03 eV.", "Up to 9 eV, the mean ε₂, smoothed by 0.1 eV, has a peak of 6.9 at 6.8 eV.", "The mean index rises by 0.1191 from 656 to 486 nm, for an Abbe number of 11.6, which doesn't count, since the crystal absorbs at or near those wavelengths.", "Sunlight (AM1.5G) offers 7.9 mA/cm² above the band gap of 2.37 eV, of which a film 500 nm thick on a mirror, with no reflection at its front, absorbs 1.9. With only the radiative loss of a perfect absorber with that gap, a film's efficiency would be 3.6%."]}, "run_times": {"this_property": ["HSE06 single point (76 atoms, 4 k-points): 50 s on 32 vCPUs (Intel Xeon).", "r²SCAN+rVV10 single point with independent-particle optics (76 atoms, 16 k-points, 759 bands, k·p interpolation between the k-points): 3.6 min on 16 vCPUs (Intel Xeon).", "r²SCAN+rVV10 single point with independent-particle optics (76 atoms, 16 k-points, 1 k-point for the optics, 215 empty bands): 2.8 min on 16 vCPUs (Intel Xeon).", "Together these used 2.1 vCPU-hours."]}}